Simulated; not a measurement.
{"material": "amorphous Lu₀.₆Sr₀.₄O₀.₇₉N₀.₃₄ on GaN", "family": "amorphous insulators on GaN and silicon carbide", "design": {"channel": "GaN", "host": "Lu", "guest": "Sr", "share": 0.4, "nitrogen": 0.3}, "what": "one periodic stack of amorphous Lu₀.₆Sr₀.₄O₀.₇₉N₀.₃₄ and GaN(0001), with two interfaces", "formula": "Ga120Lu30Sr20H18N140O44", "method": "Quenched from the melt with the learned potential PET-MAD, and partly relaxed in r²SCAN with the channel's inner planes held. The barriers use this stack's line-up, HSE06 edges for the channel, and dielectric-dependent PBE0 edges for the vibrating glass. The channel is two mirrored halves, whose backs are capped with hydrogen and face each other across a gap.", "check_against_measurements": {"summary": "Barriers for holes were compared with 18 photoemission values from three groups, mostly of simple oxides on GaN. A change of insulator within one group's values was 0.63 eV off, against 1.03 eV for predicting no change, but among the metal oxides alone it was hardly better than predicting no change. Barriers for electrons failed the same check (1.6 eV off, no better than no change), and oxynitrides, the interface's own dipole and the other properties are unchecked.", "properties": {"barrier for holes": {"bar": "missed, with an error in a change of 0.63 eV, where 0.5 was allowed and predicting no change gives 1.03", "least_change_taken_as_resolved": "0.65 eV"}}, "failed": {"barrier for electrons": "an error in a change of 1.63 eV, against a bar of 0.50 and 1.60 for predicting no change"}}, "known_limit": "Against 12 measured cases on GaN and SiC, ten of this method's conduction edges were within about 0.8 eV, as often high as low. MgO's was about 3 eV too low, and that of an oxide of Al and Ti 1.5 eV too high. So a change in the barrier for electrons between insulators was no better than predicting none.", "caveats": ["By our own rule, a cell is partly crystallised if its cations' strongest Bragg peak is over half a perfect crystal's. Glassy ones have 0.15 to 0.4 of it, and some lie between.", "The hybrid's gaps of these glasses can miss those of real films by about 2 eV either way. Silica's is 9.9 eV against a measured 8.9 (Afanas'ev and Stesmans, 2000), and MgO's barriers on GaN are 2.3 eV for holes and 0.1 for electrons, against a measured 1.2 and 2.8 (Supardan and colleagues, 2019)."], "caution": "Some of these results are doubtful; see the notes after them.", "quench_ps": 13.8, "partly_crystallised": false, "strongest_bragg_peak_of_the_cations": 0.35, "barriers_ev": {"electrons": 0.745, "holes": -0.871}, "r2scan_gap_at_one_k_point_ev": 1.119, "largest_force_left_ev_angstrom": 0.11, "structure_from_learned_potential": {"lattice_angstrom": [[9.567, 5.524, 0.0], [-9.567, 5.524, 0.0], [0.0, 0.0, 49.275]], "sites_fractional": [["Ga", 0.9983, 0.4972, 0.5619], ["Ga", 0.1736, 0.8477, 0.5722], ["Ga", 0.9941, 0.9953, 0.5705], ["Ga", 0.1742, 0.3294, 0.5687], ["Ga", 0.3206, 0.6578, 0.572], ["Ga", 0.358, 0.1756, 0.5688], ["Ga", 0.4999, 0.5111, 0.5697], ["Ga", 0.6653, 0.8379, 0.5597], ["Ga", 0.5063, 0.9921, 0.5725], ["Ga", 0.6455, 0.3181, 0.57], ["Ga", 0.8408, 0.6643, 0.5703], ["Ga", 0.8334, 0.1759, 0.5732], ["N", 0.1626, 0.6726, 0.5573], ["N", 0.3436, 0.0012, 0.5569], ["N", 0.1715, 0.1583, 0.5577], ["N", 0.3308, 0.5019, 0.5562], ["N", 0.4888, 0.8204, 0.5554], ["N", 0.5015, 0.349, 0.5541], ["N", 0.6756, 0.6721, 0.5568], ["N", 0.8345, 0.0085, 0.5564], ["N", 0.6659, 0.1631, 0.5566], ["N", 0.8242, 0.4888, 0.5572], ["N", 0.0026, 0.8342, 0.5572], ["N", 0.0057, 0.3324, 0.5562], ["Ga", 0.1687, 0.67, 0.5166], ["Ga", 0.3348, 0.0001, 0.5173], ["Ga", 0.168, 0.1651, 0.5173], ["Ga", 0.3334, 0.5009, 0.5168], ["Ga", 0.4954, 0.8321, 0.5158], ["Ga", 0.5, 0.3351, 0.5157], ["Ga", 0.6673, 0.6643, 0.5161], ["Ga", 0.8366, 0.0043, 0.5161], ["Ga", 0.6665, 0.1656, 0.5174], ["Ga", 0.8296, 0.4979, 0.5163], ["Ga", 0.0012, 0.8338, 0.5173], ["Ga", 0.0005, 0.3308, 0.5161], ["N", 0.0, 0.5, 0.5037], ["N", 0.1667, 0.8333, 0.5037], ["N", 0.0, 0.0, 0.5037], ["N", 0.1667, 0.3333, 0.5037], ["N", 0.3333, 0.6667, 0.5037], ["N", 0.3333, 0.1667, 0.5037], ["N", 0.5, 0.5, 0.5037], ["N", 0.6667, 0.8333, 0.5037], ["N", 0.5, 0.0, 0.5037], ["N", 0.6667, 0.3333, 0.5037], ["N", 0.8333, 0.6667, 0.5037], ["N", 0.8333, 0.1667, 0.5037], ["Ga", 0.0, 0.5, 0.464], ["Ga", 0.1667, 0.8333, 0.464], ["Ga", 0.0, 0.0, 0.464], ["Ga", 0.1667, 0.3333, 0.464], ["Ga", 0.3333, 0.6667, 0.464], ["Ga", 0.3333, 0.1667, 0.464], ["Ga", 0.5, 0.5, 0.464], ["Ga", 0.6667, 0.8333, 0.464], ["Ga", 0.5, 0.0, 0.464], ["Ga", 0.6667, 0.3333, 0.464], ["Ga", 0.8333, 0.6667, 0.464], ["Ga", 0.8333, 0.1667, 0.464], ["N", 0.1667, 0.6667, 0.451], ["N", 0.3333, 1.0, 0.451], ["N", 0.1667, 0.1667, 0.451], ["N", 0.3333, 0.5, 0.451], ["N", 0.5, 0.8333, 0.451], ["N", 0.5, 0.3333, 0.451], ["N", 0.6667, 0.6667, 0.451], ["N", 0.8333, 1.0, 0.451], ["N", 0.6667, 0.1667, 0.451], ["N", 0.8333, 0.5, 0.451], ["N", 0.0, 0.8333, 0.451], ["N", 1.0, 0.3333, 0.451], ["Ga", 0.1667, 0.6667, 0.4113], ["Ga", 0.3333, 1.0, 0.4113], ["Ga", 0.1667, 0.1667, 0.4113], ["Ga", 0.3333, 0.5, 0.4113], ["Ga", 0.5, 0.8333, 0.4113], ["Ga", 0.5, 0.3333, 0.4113], ["Ga", 0.6667, 0.6667, 0.4113], ["Ga", 0.8333, 1.0, 0.4113], ["Ga", 0.6667, 0.1667, 0.4113], ["Ga", 0.8333, 0.5, 0.4113], ["Ga", 0.0, 0.8333, 0.4113], ["Ga", 1.0, 0.3333, 0.4113], ["N", 0.0, 0.5, 0.3983], ["N", 0.1667, 0.8333, 0.3983], ["N", 0.0, 0.0, 0.3983], ["N", 0.1667, 0.3333, 0.3983], ["N", 0.3333, 0.6667, 0.3983], ["N", 0.3333, 0.1667, 0.3983], ["N", 0.5, 0.5, 0.3983], ["N", 0.6667, 0.8333, 0.3983], ["N", 0.5, 0.0, 0.3983], ["N", 0.6667, 0.3333, 0.3983], ["N", 0.8333, 0.6667, 0.3983], ["N", 0.8333, 0.1667, 0.3983], ["Ga", 0.0, 0.5, 0.3586], ["Ga", 0.1667, 0.8333, 0.3586], ["Ga", 0.0, 0.0, 0.3586], ["Ga", 0.1667, 0.3333, 0.3586], ["Ga", 0.3333, 0.6667, 0.3586], ["Ga", 0.3333, 0.1667, 0.3586], ["Ga", 0.5, 0.5, 0.3586], ["Ga", 0.6667, 0.8333, 0.3586], ["Ga", 0.5, 0.0, 0.3586], ["Ga", 0.6667, 0.3333, 0.3586], ["Ga", 0.8333, 0.6667, 0.3586], ["Ga", 0.8333, 0.1667, 0.3586], ["N", 0.1667, 0.6667, 0.3456], ["N", 0.3333, 1.0, 0.3456], ["N", 0.1667, 0.1667, 0.3456], ["N", 0.3333, 0.5, 0.3456], ["N", 0.5, 0.8333, 0.3456], ["N", 0.5, 0.3333, 0.3456], ["N", 0.6667, 0.6667, 0.3456], ["N", 0.8333, 1.0, 0.3456], ["N", 0.6667, 0.1667, 0.3456], ["N", 0.8333, 0.5, 0.3456], ["N", 0.0, 0.8333, 0.3456], ["N", 1.0, 0.3333, 0.3456], ["H", 0.3333, 1.0, 0.3249], ["H", 0.1667, 0.1667, 0.3249], ["H", 0.3333, 0.5, 0.3249], ["H", 0.5, 0.8333, 0.3249], ["H", 0.6667, 0.6667, 0.3249], ["H", 0.6667, 0.1667, 0.3249], ["H", 0.8333, 0.5, 0.3249], ["H", 0.0, 0.8333, 0.3249], ["H", 1.0, 0.3333, 0.3249], ["Ga", 0.0166, 0.5031, 0.997], ["Ga", 0.1582, 0.8327, 1.0], ["Ga", 0.0025, 0.0239, 0.9998], ["Ga", 0.1502, 0.3193, 1.0], ["Ga", 0.3423, 0.6823, 1.0], ["Ga", 0.3348, 0.1612, 0.9989], ["Ga", 0.4916, 0.4971, 0.0001], ["Ga", 0.6753, 0.8336, 0.0002], ["Ga", 0.4905, 0.9719, 0.9993], ["Ga", 0.6641, 0.3243, 0.9958], ["Ga", 0.8333, 0.6685, 0.0084], ["Ga", 0.852, 0.1692, 0.9997], ["N", 0.1699, 0.6734, 0.0131], ["N", 0.3334, 0.9948, 0.0121], ["N", 0.1776, 0.1691, 0.0143], ["N", 0.322, 0.4982, 0.0112], ["N", 0.5118, 0.8273, 0.0163], ["N", 0.5019, 0.3313, 0.0111], ["N", 0.6626, 0.6611, 0.0137], ["N", 0.8317, 0.9985, 0.015], ["N", 0.6665, 0.1565, 0.0085], ["N", 0.8363, 0.499, 0.0097], ["N", 0.9969, 0.8439, 0.0128], ["N", 0.9986, 0.3394, 0.0151], ["Ga", 0.1672, 0.6671, 0.0524], ["Ga", 0.3336, 0.9996, 0.0522], ["Ga", 0.1686, 0.1673, 0.0533], ["Ga", 0.3307, 0.4998, 0.0519], ["Ga", 0.5012, 0.8328, 0.0542], ["Ga", 0.5002, 0.3328, 0.0517], ["Ga", 0.6638, 0.6667, 0.0537], ["Ga", 0.8326, 0.9995, 0.0536], ["Ga", 0.6669, 0.1645, 0.051], ["Ga", 0.8341, 0.4965, 0.0522], ["Ga", 0.0024, 0.8376, 0.0534], ["Ga", 0.0001, 0.3343, 0.0535], ["N", 0.0, 0.5, 0.0657], ["N", 0.1667, 0.8333, 0.0657], ["N", 0.0, 0.0, 0.0657], ["N", 0.1667, 0.3333, 0.0657], ["N", 0.3333, 0.6667, 0.0657], ["N", 0.3333, 0.1667, 0.0657], ["N", 0.5, 0.5, 0.0657], ["N", 0.6667, 0.8333, 0.0657], ["N", 0.5, 0.0, 0.0657], ["N", 0.6667, 0.3333, 0.0657], ["N", 0.8333, 0.6667, 0.0657], ["N", 0.8333, 0.1667, 0.0657], ["Ga", 0.0, 0.5, 0.1054], ["Ga", 0.1667, 0.8333, 0.1054], ["Ga", 0.0, 0.0, 0.1054], ["Ga", 0.1667, 0.3333, 0.1054], ["Ga", 0.3333, 0.6667, 0.1054], ["Ga", 0.3333, 0.1667, 0.1054], ["Ga", 0.5, 0.5, 0.1054], ["Ga", 0.6667, 0.8333, 0.1054], ["Ga", 0.5, 0.0, 0.1054], ["Ga", 0.6667, 0.3333, 0.1054], ["Ga", 0.8333, 0.6667, 0.1054], ["Ga", 0.8333, 0.1667, 0.1054], ["N", 0.1667, 0.6667, 0.1184], ["N", 0.3333, 1.0, 0.1184], ["N", 0.1667, 0.1667, 0.1184], ["N", 0.3333, 0.5, 0.1184], ["N", 0.5, 0.8333, 0.1184], ["N", 0.5, 0.3333, 0.1184], ["N", 0.6667, 0.6667, 0.1184], ["N", 0.8333, 1.0, 0.1184], ["N", 0.6667, 0.1667, 0.1184], ["N", 0.8333, 0.5, 0.1184], ["N", 0.0, 0.8333, 0.1184], ["N", 1.0, 0.3333, 0.1184], ["Ga", 0.1667, 0.6667, 0.1581], ["Ga", 0.3333, 1.0, 0.1581], ["Ga", 0.1667, 0.1667, 0.1581], ["Ga", 0.3333, 0.5, 0.1581], ["Ga", 0.5, 0.8333, 0.1581], ["Ga", 0.5, 0.3333, 0.1581], ["Ga", 0.6667, 0.6667, 0.1581], ["Ga", 0.8333, 1.0, 0.1581], ["Ga", 0.6667, 0.1667, 0.1581], ["Ga", 0.8333, 0.5, 0.1581], ["Ga", 0.0, 0.8333, 0.1581], ["Ga", 1.0, 0.3333, 0.1581], ["N", 0.0, 0.5, 0.1711], ["N", 0.1667, 0.8333, 0.1711], ["N", 0.0, 0.0, 0.1711], ["N", 0.1667, 0.3333, 0.1711], ["N", 0.3333, 0.6667, 0.1711], ["N", 0.3333, 0.1667, 0.1711], ["N", 0.5, 0.5, 0.1711], ["N", 0.6667, 0.8333, 0.1711], ["N", 0.5, 0.0, 0.1711], ["N", 0.6667, 0.3333, 0.1711], ["N", 0.8333, 0.6667, 0.1711], ["N", 0.8333, 0.1667, 0.1711], ["Ga", 0.0, 0.5, 0.2108], ["Ga", 0.1667, 0.8333, 0.2108], ["Ga", 0.0, 0.0, 0.2108], ["Ga", 0.1667, 0.3333, 0.2108], ["Ga", 0.3333, 0.6667, 0.2108], ["Ga", 0.3333, 0.1667, 0.2108], ["Ga", 0.5, 0.5, 0.2108], ["Ga", 0.6667, 0.8333, 0.2108], ["Ga", 0.5, 0.0, 0.2108], ["Ga", 0.6667, 0.3333, 0.2108], ["Ga", 0.8333, 0.6667, 0.2108], ["Ga", 0.8333, 0.1667, 0.2108], ["N", 0.1667, 0.6667, 0.2238], ["N", 0.3333, 1.0, 0.2238], ["N", 0.1667, 0.1667, 0.2238], ["N", 0.3333, 0.5, 0.2238], ["N", 0.5, 0.8333, 0.2238], ["N", 0.5, 0.3333, 0.2238], ["N", 0.6667, 0.6667, 0.2238], ["N", 0.8333, 1.0, 0.2238], ["N", 0.6667, 0.1667, 0.2238], ["N", 0.8333, 0.5, 0.2238], ["N", 0.0, 0.8333, 0.2238], ["N", 1.0, 0.3333, 0.2238], ["H", 0.3333, 1.0, 0.2445], ["H", 0.1667, 0.1667, 0.2445], ["H", 0.3333, 0.5, 0.2445], ["H", 0.5, 0.8333, 0.2445], ["H", 0.6667, 0.6667, 0.2445], ["H", 0.6667, 0.1667, 0.2445], ["H", 0.8333, 0.5, 0.2445], ["H", 0.0, 0.8333, 0.2445], ["H", 1.0, 0.3333, 0.2445], ["Lu", 0.3309, 0.695, 0.8212], ["O", 0.8649, 0.6487, 0.6068], ["Sr", 0.8844, 0.4261, 0.8767], ["O", 0.1974, 0.3122, 0.6055], ["O", 0.2461, 0.3452, 0.8921], ["Lu", 0.1985, 0.2268, 0.681], ["Lu", 0.4627, 0.3102, 0.7435], ["O", 0.66, 0.3235, 0.9579], ["O", 0.8471, 0.3922, 0.8253], ["O", 0.0238, 0.7988, 0.7245], ["O", 0.9234, 0.637, 0.8998], ["O", 0.313, 0.1679, 0.7095], ["Lu", 0.4039, 0.7448, 0.8831], ["O", 0.0978, 0.8082, 0.963], ["O", 0.8132, 0.7088, 0.806], ["Sr", 0.5178, 0.0291, 0.9337], ["Lu", 0.3588, 0.0074, 0.7825], ["O", 0.2982, 0.1571, 0.7695], ["O", 0.8854, 0.2359, 0.9011], ["Sr", 0.8294, 0.0337, 0.7525], ["O", 0.3211, 0.6234, 0.9214], ["O", 0.3456, 0.4436, 0.7538], ["Sr", 0.8535, 0.0422, 0.9346], ["Sr", 0.6046, 0.782, 0.6938], ["N", 0.4125, 0.5883, 0.8547], ["Lu", 0.3269, 0.133, 0.6299], ["O", 0.1278, 0.0478, 0.6546], ["Sr", 0.2974, 0.3342, 0.8023], ["O", 0.7681, 0.8375, 0.8545], ["N", 0.732, 0.3428, 0.6592], ["O", 0.9438, 0.9702, 0.6074], ["Lu", 0.2246, 0.7163, 0.9444], ["Lu", 0.4854, 0.669, 0.757], ["Lu", 0.0131, 0.1806, 0.6264], ["O", 0.5824, 0.4671, 0.8402], ["Lu", 0.5215, 0.0094, 0.7278], ["O", 0.3178, 0.1381, 0.9608], ["Lu", 0.9663, 0.2873, 0.8117], ["N", 0.4913, 0.1345, 0.8169], ["N", 0.0979, 0.3335, 0.6596], ["Lu", 0.5906, 0.9816, 0.81], ["N", 0.4302, 0.0487, 0.6561], ["Lu", 0.1913, 0.4385, 0.8583], ["N", 0.1548, 0.6177, 0.8645], ["N", 0.0538, 0.5149, 0.9596], ["Lu", 0.1208, 0.7786, 0.881], ["O", 0.2406, 0.7835, 0.7909], ["O", 0.6033, 0.8793, 0.9088], ["Lu", 0.8442, 0.7253, 0.7635], ["Lu", 0.1412, 0.0311, 0.7393], ["Lu", 0.6394, 0.1622, 0.6268], ["N", 0.3986, 0.3319, 0.6564], ["Lu", 0.1276, 0.3683, 0.7408], ["O", 0.0268, 0.0015, 0.9099], ["Lu", 0.1625, 0.1323, 0.875], ["O", 0.9757, 0.9429, 0.769], ["O", 0.676, 0.7124, 0.7386], ["N", 0.4696, 0.8993, 0.8496], ["O", 0.5601, 0.0285, 0.769], ["N", 0.4137, 0.8316, 0.9677], ["Lu", 0.6296, 0.6811, 0.8282], ["O", 0.7985, 0.0755, 0.8185], ["Lu", 0.4635, 0.4441, 0.8764], ["Sr", 0.7482, 0.0348, 0.8684], ["Lu", 0.3611, 0.828, 0.6318], ["O", 0.7104, 0.8384, 0.9629], ["Lu", 0.5245, 0.6959, 0.9401], ["O", 0.4773, 0.5166, 0.9637], ["Sr", 0.8663, 0.6236, 0.6907], ["O", 0.7045, 0.0223, 0.71], ["O", 0.5055, 0.5593, 0.6061], ["N", 0.6029, 0.2484, 0.7219], ["Sr", 0.8136, 0.3732, 0.755], ["O", 0.0508, 0.5004, 0.7262], ["N", 0.1577, 0.9447, 0.8517], ["O", 0.1794, 0.4795, 0.8139], ["O", 0.0572, 0.7145, 0.6596], ["O", 0.4495, 0.7123, 0.6525], ["N", 0.276, 0.8889, 0.9127], ["Sr", 0.6598, 0.8031, 0.6231], ["Sr", 0.6454, 0.484, 0.6312], ["Sr", 0.8594, 0.254, 0.691], ["N", 0.0068, 0.174, 0.9729], ["Sr", 0.478, 0.3456, 0.9367], ["O", 0.2589, 0.6238, 0.6085], ["Lu", 0.5247, 0.2461, 0.6809], ["O", 0.4285, 0.7722, 0.7288], ["N", 0.8558, 0.2247, 0.6106], ["Lu", 0.3871, 0.0477, 0.8544], ["Sr", 0.0092, 0.652, 0.8155], ["O", 0.5812, 0.5707, 0.9096], ["N", 0.9679, 0.2727, 0.7693], ["Sr", 0.8032, 0.7651, 0.8959], ["O", 0.6161, 0.4074, 0.7747], ["Lu", 0.9874, 0.8264, 0.6331], ["Lu", 0.6402, 0.3539, 0.8143], ["Sr", 0.8662, 0.5505, 0.9469], ["Sr", 0.9907, 0.4851, 0.6344], ["N", 0.5411, 0.946, 0.6079], ["Lu", 0.1418, 0.7077, 0.7464], ["O", 0.0681, 0.1723, 0.7208], ["Sr", 0.9626, 0.9612, 0.8204], ["N", 0.0989, 0.2194, 0.8402], ["O", 0.7864, 0.7394, 0.6581], ["N", 0.5153, 0.2342, 0.6017], ["N", 0.5237, 0.751, 0.7985], ["O", 0.2927, 0.9371, 0.7395], ["Lu", 0.3248, 0.4854, 0.6349], ["O", 0.2005, 0.8975, 0.6095], ["Lu", 0.1699, 0.9776, 0.9365], ["Sr", 0.2176, 0.9136, 0.6871], ["Sr", 0.1179, 0.3724, 0.9307], ["O", 0.3952, 0.2147, 0.8812], ["O", 0.9542, 0.615, 0.7687]]}, "structure_after_r2scan": {"lattice_angstrom": [[9.567, 5.524, 0.0], [-9.567, 5.524, 0.0], [0.0, 0.0, 49.275]], "sites_fractional": [["Ga", 0.9981, 0.4976, 0.5632], ["Ga", 0.1722, 0.8479, 0.5722], ["Ga", 0.9937, 0.9964, 0.5706], ["Ga", 0.1738, 0.3305, 0.5689], ["Ga", 0.3197, 0.6583, 0.5723], ["Ga", 0.3586, 0.1766, 0.5693], ["Ga", 0.4987, 0.5112, 0.5701], ["Ga", 0.6644, 0.8387, 0.5604], ["Ga", 0.5055, 0.9929, 0.5726], ["Ga", 0.6445, 0.3192, 0.5702], ["Ga", 0.8396, 0.6657, 0.5706], ["Ga", 0.8327, 0.1769, 0.5733], ["N", 0.1619, 0.6731, 0.5572], ["N", 0.3425, 0.0019, 0.5569], ["N", 0.1716, 0.1594, 0.5578], ["N", 0.3304, 0.5025, 0.5562], ["N", 0.4883, 0.8211, 0.5554], ["N", 0.5011, 0.3501, 0.554], ["N", 0.6741, 0.6726, 0.5568], ["N", 0.8336, 0.0088, 0.5563], ["N", 0.6651, 0.1644, 0.5566], ["N", 0.8244, 0.4901, 0.5574], ["N", 0.0015, 0.8349, 0.5571], ["N", 0.0059, 0.3337, 0.5562], ["Ga", 0.1682, 0.6699, 0.517], ["Ga", 0.3349, 0.0002, 0.5176], ["Ga", 0.1682, 0.1651, 0.5177], ["Ga", 0.3333, 0.5009, 0.5171], ["Ga", 0.4954, 0.8322, 0.5161], ["Ga", 0.4998, 0.3352, 0.5158], ["Ga", 0.6673, 0.6647, 0.5165], ["Ga", 0.8363, 0.0042, 0.5164], ["Ga", 0.6664, 0.1657, 0.5176], ["Ga", 0.8299, 0.4978, 0.5168], ["Ga", 0.0012, 0.834, 0.5175], ["Ga", 0.0006, 0.3314, 0.5165], ["N", 0.0, 0.5, 0.5037], ["N", 0.1667, 0.8333, 0.5037], ["N", 0.0, 0.0, 0.5037], ["N", 0.1667, 0.3333, 0.5037], ["N", 0.3333, 0.6667, 0.5037], ["N", 0.3333, 0.1667, 0.5037], ["N", 0.5, 0.5, 0.5037], ["N", 0.6667, 0.8333, 0.5037], ["N", 0.5, 0.0, 0.5037], ["N", 0.6667, 0.3333, 0.5037], ["N", 0.8333, 0.6667, 0.5037], ["N", 0.8333, 0.1667, 0.5037], ["Ga", 0.0, 0.5, 0.464], ["Ga", 0.1667, 0.8333, 0.464], ["Ga", 0.0, 0.0, 0.464], ["Ga", 0.1667, 0.3333, 0.464], ["Ga", 0.3333, 0.6667, 0.464], ["Ga", 0.3333, 0.1667, 0.464], ["Ga", 0.5, 0.5, 0.464], ["Ga", 0.6667, 0.8333, 0.464], ["Ga", 0.5, 0.0, 0.464], ["Ga", 0.6667, 0.3333, 0.464], ["Ga", 0.8333, 0.6667, 0.464], ["Ga", 0.8333, 0.1667, 0.464], ["N", 0.1667, 0.6667, 0.451], ["N", 0.3333, 1.0, 0.451], ["N", 0.1667, 0.1667, 0.451], ["N", 0.3333, 0.5, 0.451], ["N", 0.5, 0.8333, 0.451], ["N", 0.5, 0.3333, 0.451], ["N", 0.6667, 0.6667, 0.451], ["N", 0.8333, 1.0, 0.451], ["N", 0.6667, 0.1667, 0.451], ["N", 0.8333, 0.5, 0.451], ["N", 0.0, 0.8333, 0.451], ["N", 1.0, 0.3333, 0.451], ["Ga", 0.1667, 0.6667, 0.4113], ["Ga", 0.3333, 1.0, 0.4113], ["Ga", 0.1667, 0.1667, 0.4113], ["Ga", 0.3333, 0.5, 0.4113], ["Ga", 0.5, 0.8333, 0.4113], ["Ga", 0.5, 0.3333, 0.4113], ["Ga", 0.6667, 0.6667, 0.4113], ["Ga", 0.8333, 1.0, 0.4113], ["Ga", 0.6667, 0.1667, 0.4113], ["Ga", 0.8333, 0.5, 0.4113], ["Ga", 0.0, 0.8333, 0.4113], ["Ga", 1.0, 0.3333, 0.4113], ["N", 0.0, 0.5, 0.3983], ["N", 0.1667, 0.8333, 0.3983], ["N", 0.0, 0.0, 0.3983], ["N", 0.1667, 0.3333, 0.3983], ["N", 0.3333, 0.6667, 0.3983], ["N", 0.3333, 0.1667, 0.3983], ["N", 0.5, 0.5, 0.3983], ["N", 0.6667, 0.8333, 0.3983], ["N", 0.5, 0.0, 0.3983], ["N", 0.6667, 0.3333, 0.3983], ["N", 0.8333, 0.6667, 0.3983], ["N", 0.8333, 0.1667, 0.3983], ["Ga", 0.0, 0.5, 0.3586], ["Ga", 0.1667, 0.8333, 0.3586], ["Ga", 0.0, 0.0, 0.3586], ["Ga", 0.1667, 0.3333, 0.3586], ["Ga", 0.3333, 0.6667, 0.3586], ["Ga", 0.3333, 0.1667, 0.3586], ["Ga", 0.5, 0.5, 0.3586], ["Ga", 0.6667, 0.8333, 0.3586], ["Ga", 0.5, 0.0, 0.3586], ["Ga", 0.6667, 0.3333, 0.3586], ["Ga", 0.8333, 0.6667, 0.3586], ["Ga", 0.8333, 0.1667, 0.3586], ["N", 0.1667, 0.6667, 0.3456], ["N", 0.3333, 1.0, 0.3456], ["N", 0.1667, 0.1667, 0.3456], ["N", 0.3333, 0.5, 0.3456], ["N", 0.5, 0.8333, 0.3456], ["N", 0.5, 0.3333, 0.3456], ["N", 0.6667, 0.6667, 0.3456], ["N", 0.8333, 1.0, 0.3456], ["N", 0.6667, 0.1667, 0.3456], ["N", 0.8333, 0.5, 0.3456], ["N", 0.0, 0.8333, 0.3456], ["N", 1.0, 0.3333, 0.3456], ["H", 0.3333, 1.0, 0.3249], ["H", 0.1667, 0.1667, 0.3249], ["H", 0.3333, 0.5, 0.3249], ["H", 0.5, 0.8333, 0.3249], ["H", 0.6667, 0.6667, 0.3249], ["H", 0.6667, 0.1667, 0.3249], ["H", 0.8333, 0.5, 0.3249], ["H", 0.0, 0.8333, 0.3249], ["H", 1.0, 0.3333, 0.3249], ["Ga", 0.0155, 0.5021, 0.9968], ["Ga", 0.1571, 0.8312, 0.9996], ["Ga", 0.0012, 0.0238, 0.9996], ["Ga", 0.1485, 0.3185, 0.9996], ["Ga", 0.3413, 0.6833, 0.9995], ["Ga", 0.3325, 0.1601, 0.9991], ["Ga", 0.4905, 0.4958, 0.0], ["Ga", 0.6728, 0.8327, 0.0002], ["Ga", 0.4881, 0.9714, 0.999], ["Ga", 0.663, 0.3244, 0.996], ["Ga", 0.8327, 0.669, 0.0081], ["Ga", 0.8513, 0.1683, 0.9995], ["N", 0.1686, 0.6727, 0.0132], ["N", 0.3316, 0.9939, 0.0123], ["N", 0.176, 0.169, 0.0144], ["N", 0.3215, 0.4985, 0.0111], ["N", 0.5104, 0.8274, 0.0163], ["N", 0.5002, 0.3301, 0.0115], ["N", 0.6614, 0.6604, 0.0137], ["N", 0.8305, 0.9974, 0.015], ["N", 0.6656, 0.1559, 0.0086], ["N", 0.8356, 0.4991, 0.0099], ["N", 0.9967, 0.844, 0.0128], ["N", 0.9976, 0.3384, 0.0151], ["Ga", 0.1671, 0.6671, 0.0523], ["Ga", 0.3334, 0.9995, 0.0521], ["Ga", 0.1684, 0.1674, 0.0531], ["Ga", 0.3302, 0.4999, 0.0515], ["Ga", 0.5011, 0.8327, 0.054], ["Ga", 0.4999, 0.3325, 0.0516], ["Ga", 0.6636, 0.6665, 0.0535], ["Ga", 0.8326, 0.9996, 0.0534], ["Ga", 0.6667, 0.164, 0.0507], ["Ga", 0.834, 0.4966, 0.0519], ["Ga", 0.0024, 0.8378, 0.0531], ["Ga", 1.0, 0.3342, 0.0533], ["N", 0.0, 0.5, 0.0657], ["N", 0.1667, 0.8333, 0.0657], ["N", 0.0, 0.0, 0.0657], ["N", 0.1667, 0.3333, 0.0657], ["N", 0.3333, 0.6667, 0.0657], ["N", 0.3333, 0.1667, 0.0657], ["N", 0.5, 0.5, 0.0657], ["N", 0.6667, 0.8333, 0.0657], ["N", 0.5, 0.0, 0.0657], ["N", 0.6667, 0.3333, 0.0657], ["N", 0.8333, 0.6667, 0.0657], ["N", 0.8333, 0.1667, 0.0657], ["Ga", 0.0, 0.5, 0.1054], ["Ga", 0.1667, 0.8333, 0.1054], ["Ga", 0.0, 0.0, 0.1054], ["Ga", 0.1667, 0.3333, 0.1054], ["Ga", 0.3333, 0.6667, 0.1054], ["Ga", 0.3333, 0.1667, 0.1054], ["Ga", 0.5, 0.5, 0.1054], ["Ga", 0.6667, 0.8333, 0.1054], ["Ga", 0.5, 0.0, 0.1054], ["Ga", 0.6667, 0.3333, 0.1054], ["Ga", 0.8333, 0.6667, 0.1054], ["Ga", 0.8333, 0.1667, 0.1054], ["N", 0.1667, 0.6667, 0.1184], ["N", 0.3333, 1.0, 0.1184], ["N", 0.1667, 0.1667, 0.1184], ["N", 0.3333, 0.5, 0.1184], ["N", 0.5, 0.8333, 0.1184], ["N", 0.5, 0.3333, 0.1184], ["N", 0.6667, 0.6667, 0.1184], ["N", 0.8333, 1.0, 0.1184], ["N", 0.6667, 0.1667, 0.1184], ["N", 0.8333, 0.5, 0.1184], ["N", 0.0, 0.8333, 0.1184], ["N", 1.0, 0.3333, 0.1184], ["Ga", 0.1667, 0.6667, 0.1581], ["Ga", 0.3333, 1.0, 0.1581], ["Ga", 0.1667, 0.1667, 0.1581], ["Ga", 0.3333, 0.5, 0.1581], ["Ga", 0.5, 0.8333, 0.1581], ["Ga", 0.5, 0.3333, 0.1581], ["Ga", 0.6667, 0.6667, 0.1581], ["Ga", 0.8333, 1.0, 0.1581], ["Ga", 0.6667, 0.1667, 0.1581], ["Ga", 0.8333, 0.5, 0.1581], ["Ga", 0.0, 0.8333, 0.1581], ["Ga", 1.0, 0.3333, 0.1581], ["N", 0.0, 0.5, 0.1711], ["N", 0.1667, 0.8333, 0.1711], ["N", 0.0, 0.0, 0.1711], ["N", 0.1667, 0.3333, 0.1711], ["N", 0.3333, 0.6667, 0.1711], ["N", 0.3333, 0.1667, 0.1711], ["N", 0.5, 0.5, 0.1711], ["N", 0.6667, 0.8333, 0.1711], ["N", 0.5, 0.0, 0.1711], ["N", 0.6667, 0.3333, 0.1711], ["N", 0.8333, 0.6667, 0.1711], ["N", 0.8333, 0.1667, 0.1711], ["Ga", 0.0, 0.5, 0.2108], ["Ga", 0.1667, 0.8333, 0.2108], ["Ga", 0.0, 0.0, 0.2108], ["Ga", 0.1667, 0.3333, 0.2108], ["Ga", 0.3333, 0.6667, 0.2108], ["Ga", 0.3333, 0.1667, 0.2108], ["Ga", 0.5, 0.5, 0.2108], ["Ga", 0.6667, 0.8333, 0.2108], ["Ga", 0.5, 0.0, 0.2108], ["Ga", 0.6667, 0.3333, 0.2108], ["Ga", 0.8333, 0.6667, 0.2108], ["Ga", 0.8333, 0.1667, 0.2108], ["N", 0.1667, 0.6667, 0.2238], ["N", 0.3333, 1.0, 0.2238], ["N", 0.1667, 0.1667, 0.2238], ["N", 0.3333, 0.5, 0.2238], ["N", 0.5, 0.8333, 0.2238], ["N", 0.5, 0.3333, 0.2238], ["N", 0.6667, 0.6667, 0.2238], ["N", 0.8333, 1.0, 0.2238], ["N", 0.6667, 0.1667, 0.2238], ["N", 0.8333, 0.5, 0.2238], ["N", 0.0, 0.8333, 0.2238], ["N", 1.0, 0.3333, 0.2238], ["H", 0.3333, 1.0, 0.2445], ["H", 0.1667, 0.1667, 0.2445], ["H", 0.3333, 0.5, 0.2445], ["H", 0.5, 0.8333, 0.2445], ["H", 0.6667, 0.6667, 0.2445], ["H", 0.6667, 0.1667, 0.2445], ["H", 0.8333, 0.5, 0.2445], ["H", 0.0, 0.8333, 0.2445], ["H", 1.0, 0.3333, 0.2445], ["Lu", 0.3263, 0.6903, 0.8206], ["O", 0.8605, 0.6524, 0.607], ["Sr", 0.8838, 0.4229, 0.8762], ["O", 0.1967, 0.3142, 0.6055], ["O", 0.2473, 0.3385, 0.8929], ["Lu", 0.1946, 0.2285, 0.6813], ["Lu", 0.4574, 0.3101, 0.7442], ["O", 0.6584, 0.3241, 0.9585], ["O", 0.8462, 0.3896, 0.8252], ["O", 0.0211, 0.8025, 0.7249], ["O", 0.9249, 0.6324, 0.9], ["O", 0.3091, 0.1696, 0.7096], ["Lu", 0.4079, 0.7371, 0.882], ["O", 0.0927, 0.8033, 0.9631], ["O", 0.8125, 0.7074, 0.8055], ["Sr", 0.5196, 0.021, 0.9314], ["Lu", 0.3581, 0.0072, 0.7824], ["O", 0.2932, 0.155, 0.7699], ["O", 0.8763, 0.2311, 0.9023], ["Sr", 0.8237, 0.037, 0.7534], ["O", 0.3258, 0.6206, 0.9218], ["O", 0.3442, 0.4434, 0.754], ["Sr", 0.8517, 0.0375, 0.9341], ["Sr", 0.6014, 0.7832, 0.694], ["N", 0.4135, 0.5804, 0.8542], ["Lu", 0.3239, 0.1354, 0.6306], ["O", 0.123, 0.0491, 0.6547], ["Sr", 0.2973, 0.3345, 0.8025], ["O", 0.767, 0.8353, 0.8536], ["N", 0.7289, 0.3433, 0.6588], ["O", 0.9426, 0.9724, 0.6072], ["Lu", 0.2263, 0.7133, 0.9436], ["Lu", 0.484, 0.668, 0.7568], ["Lu", 0.0129, 0.1841, 0.6267], ["O", 0.5943, 0.4689, 0.8418], ["Lu", 0.5196, 0.0108, 0.728], ["O", 0.3117, 0.1343, 0.9614], ["Lu", 0.9655, 0.2863, 0.8116], ["N", 0.4897, 0.1297, 0.8167], ["N", 0.0997, 0.3394, 0.6589], ["Lu", 0.589, 0.9772, 0.81], ["N", 0.426, 0.049, 0.656], ["Lu", 0.1907, 0.4322, 0.8587], ["N", 0.159, 0.6149, 0.865], ["N", 0.0538, 0.512, 0.9598], ["Lu", 0.1225, 0.7748, 0.8813], ["O", 0.2368, 0.7812, 0.7904], ["O", 0.6092, 0.8712, 0.9087], ["Lu", 0.8429, 0.7278, 0.7631], ["Lu", 0.1365, 0.0334, 0.7396], ["Lu", 0.6365, 0.1648, 0.6273], ["N", 0.3951, 0.3346, 0.6564], ["Lu", 0.1253, 0.3713, 0.741], ["O", 0.0228, 0.9946, 0.9099], ["Lu", 0.1623, 0.1262, 0.8748], ["O", 0.9702, 0.9454, 0.7688], ["O", 0.6723, 0.7067, 0.7375], ["N", 0.4739, 0.8979, 0.8504], ["O", 0.5627, 0.0286, 0.7689], ["N", 0.4104, 0.8336, 0.9682], ["Lu", 0.6284, 0.6766, 0.8277], ["O", 0.7986, 0.0726, 0.8175], ["Lu", 0.4652, 0.4386, 0.8765], ["Sr", 0.7523, 0.034, 0.8675], ["Lu", 0.3584, 0.8307, 0.6321], ["O", 0.7057, 0.8359, 0.9634], ["Lu", 0.5288, 0.6868, 0.9386], ["O", 0.4771, 0.5097, 0.9636], ["Sr", 0.8612, 0.6297, 0.6919], ["O", 0.7033, 0.0241, 0.7096], ["O", 0.5032, 0.561, 0.6061], ["N", 0.5991, 0.249, 0.7224], ["Sr", 0.8073, 0.3733, 0.7559], ["O", 0.0478, 0.5025, 0.726], ["N", 0.1556, 0.939, 0.8521], ["O", 0.178, 0.475, 0.814], ["O", 0.0522, 0.7181, 0.6601], ["O", 0.4463, 0.7133, 0.6522], ["N", 0.2751, 0.8868, 0.9135], ["Sr", 0.6555, 0.8039, 0.6237], ["Sr", 0.6434, 0.487, 0.6323], ["Sr", 0.8582, 0.2591, 0.6923], ["N", 0.0048, 0.1723, 0.973], ["Sr", 0.4725, 0.3364, 0.9362], ["O", 0.2554, 0.6256, 0.6083], ["Lu", 0.5219, 0.2474, 0.6814], ["O", 0.4277, 0.7727, 0.7285], ["N", 0.8544, 0.228, 0.6102], ["Lu", 0.3865, 0.0412, 0.8543], ["Sr", 0.0043, 0.651, 0.8153], ["O", 0.5857, 0.5647, 0.91], ["N", 0.9643, 0.2755, 0.7691], ["Sr", 0.8044, 0.7602, 0.8941], ["O", 0.6069, 0.4032, 0.7761], ["Lu", 0.9841, 0.8299, 0.6338], ["Lu", 0.6381, 0.3493, 0.8151], ["Sr", 0.8658, 0.5489, 0.9464], ["Sr", 0.9896, 0.4875, 0.6364], ["N", 0.5383, 0.9472, 0.6078], ["Lu", 0.1391, 0.7092, 0.7464], ["O", 0.0648, 0.1765, 0.7208], ["Sr", 0.9621, 0.9615, 0.8199], ["N", 0.0967, 0.2131, 0.8407], ["O", 0.7836, 0.7435, 0.6582], ["N", 0.5113, 0.2349, 0.6014], ["N", 0.5211, 0.7478, 0.7984], ["O", 0.2919, 0.9386, 0.739], ["Lu", 0.3211, 0.4847, 0.636], ["O", 0.1957, 0.8967, 0.6093], ["Lu", 0.167, 0.9725, 0.9364], ["Sr", 0.2163, 0.9156, 0.6878], ["Sr", 0.1128, 0.3674, 0.93], ["O", 0.3997, 0.2101, 0.8814], ["O", 0.9508, 0.6157, 0.7683]]}, "definitions": "The barrier for holes is the channel's valence edge less the insulator's, and that for electrons is the insulator's conduction edge less the channel's. By our own rule, the glass's valence edge passes over one filled level for every 20 anions, which in oxides usually puts it 0.2 to 0.7 eV under the highest, and with nitrogen can put it further. Its conduction edge passes over up to as many empty levels that are spread over fewer than ten atoms.", "notes_on_the_results": {"caveats": ["Half or more of this design's stacks partly crystallised, so its mean barriers aren't those of a wholly amorphous insulator."]}, "run_times": ["r²SCAN and HSE06 on the channel's crystal (4 atoms): 11 s on 16 vCPUs (Intel Xeon).", "melt, quench and vibrations of the glass with PET-MAD, 6 runs (100 atoms): 1,639 to 1,878 s each on 4 vCPUs (AMD EPYC).", "r²SCAN relaxation of the glass in the DFT code, 6 runs (100 atoms): 464 to 709 s each on 16 vCPUs (AMD EPYC, Intel Xeon).", "levels of the glass in the DFT code, once with HSE06 and twice with dielectric-dependent PBE0, 6 runs (100 atoms): 553 to 1,160 s each on 16 vCPUs (AMD EPYC, Intel Xeon).", "melt and quench of the insulator on the channel with PET-MAD, 10 runs (282 atoms): 758 to 1,729 s each on 16 vCPUs (AMD EPYC, Intel Xeon).", "r²SCAN relaxation of the stack in the DFT code, 10 runs (372 atoms): 607 to 1,514 s each on 16 vCPUs (AMD EPYC, Intel Xeon)."]}